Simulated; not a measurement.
{"formula": "ScZnGa", "space_group": "P6_3/mmc", "property": "relaxed structure and formation energy", "method": {"name": "r²SCAN", "program": "dft", "known_error": "On alloys and other crystals with few anions or none in our tests, it missed measured formation enthalpies by 0.05 eV per atom and volumes by 1.5% on average. Its competing phases and elements may have used one too. Put on one zero, their energies agreed within 0.13 meV per atom in nine of ten, but about one magnetic run in fifty ended in another state."}, "notes": ["A learned potential took the relaxation's first steps, and DFT finished it. No distortion of lower symmetry was looked for, except any that an order of spins or orbitals brings, so the crystal may be unstable against one.", "The hull is built from a list of measured and predicted phases of these elements, in the same method. Most of those were relaxed by a learned potential and then loosely by DFT, which in a few left the potential's cell as it was.", "In our tests the cohesive energies of 22 transition metals missed by 0.4 eV per atom on average, and a compound carries its elements' errors in proportion.", "The states at the Fermi level are averaged over about 0.1 eV.", "The formation energy is relative to hcp Sc (ferromagnetic in r²SCAN, unlike the real metal; the moments lower that metal by about 40 meV per Sc atom), hcp Zn and α-Ga."], "structure": {"cell": {"a": 4.273, "c": 6.563}, "sites": [["Sc", "2a", 0, 0, 0], ["Zn", "2c", "1/3", "2/3", 0.25], ["Ga", "2d", "1/3", "2/3", 0.75]], "relaxed_in": "r²SCAN", "before_relaxation": {"source": "a calculated one from the Alexandria database", "space_group": "P6_3/mmc", "cell": {"a": 4.318, "c": 6.565}, "sites": [["Sc", "2a", 0, 0, 0], ["Zn", "2c", "1/3", "2/3", 0.25], ["Ga", "2d", "1/3", "2/3", 0.75]]}}, "values": {"formation_energy_eV_per_atom": -0.576, "energy_above_hull_meV_per_atom": 41, "cohesive_energy_eV_per_atom": 3.36, "band_gap_eV": 0.0, "states_at_fermi_level_per_eV_per_atom": 0.61, "unenhanced_sommerfeld_coefficient_mJ_per_K2_per_mol_of_atoms": 1.43, "density_g_per_cm3": 5.76, "volume_Å3_per_atom": 17.3, "magnetic_order": "none", "dimensions_of_bonding": 3, "is_polar": false, "nearest_neighbours_Å": {"Zn–Ga": 2.47, "Sc–Zn": 2.96}, "neighbours": {"Sc": "6 Zn at 2.96 Å, 6 Ga at 2.96 Å and 2 Sc at 3.28 Å", "Zn": "3 Ga at 2.47 Å and 6 Sc at 2.96 Å", "Ga": "3 Zn at 2.47 Å and 6 Sc at 2.96 Å"}, "lowest_mixture_of_other_formulas": [{"formula": "Sc3Zn4Ga2", "space_group": "C2/m", "share_of_atoms": 0.6, "formation_energy_eV_per_atom": -0.527, "structure_is_from": "Alexandria"}, {"formula": "Sc2ZnGa3", "space_group": "P3m1", "share_of_atoms": 0.4, "formation_energy_eV_per_atom": -0.619, "structure_is_by_analogy": true}], "energy_above_that_mixture_meV_per_atom": -12}, "notes_on_the_results": {"notes": ["The crystal lies 41 meV per atom above another structure of this formula, one from our own calculations in space group P6_3mc. That structure has a formation energy of −0.617 eV per atom and 17.4 Å³ per atom, and is listed with 6 atoms in its primitive cell. On its own mesh of k-points, that structure's gap is zero in r²SCAN.", "The relaxed crystal is itself among the listed phases, one built by analogy with a form of YZnGa.", "No lower state came from starting with parallel or opposed spins. The relaxation ended with a net 0.15 μB in its cell of 6 atoms, which counts as only a trace, so the final run had no spin."]}, "run_times": {"relaxation_and_ground_state": ["The learned potential PET-MAD, first guess at the structure, which DFT may not use (6 atoms): 17 s on 4 vCPUs (AMD EPYC).", "r²SCAN single point, 11 runs: from 6 s (6 atoms, 108 k-points, spin-polarised) to 27 s (12 atoms, 192 k-points, spin-polarised, light settings) on 4 vCPUs (AMD EPYC), summing to 2.4 min.", "r²SCAN single point (12 atoms, 256 k-points, spin-polarised, light settings): 15 s on 16 vCPUs (AMD EPYC).", "r²SCAN relaxation, 3 runs (6 atoms): from 10 s (1,152 k-points, 5 steps) to 17 s (486 k-points, spin-polarised, 8 steps) on 16 vCPUs (AMD EPYC), summing to 43 s.", "r²SCAN single point with band energies (6 atoms, 486 k-points, bands at 174 k-points): 16 s on 4 vCPUs (AMD EPYC).", "Together these used 27 vCPU-minutes."]}}